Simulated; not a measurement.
{"formula": "Mg3Ga", "space_group": "P6_3/mmc", "property": "Bader charges", "method": {"name": "r²SCAN, with Bader's analysis of the density", "program": "our DFT code", "known_error": "In our tests on over 100 crystals, our DFT code's and VASP's mean charges of an element differed by 0.01 e in the median, and by about 0.3 e at most, in perchlorates, where our DFT code's match a calculation with all the electrons."}, "notes": ["A Bader charge is not an oxidation state: in a salt it's usually smaller, and in an alloy it also counts how the atoms share the space.", "Our own script averages the atoms' charges, and gives any maximum of the density on a bond between two like atoms of a non-metal or metalloid to those atoms.", "Electrons between the atoms, as in an electride, count as an atom's unless the density has a maximum there."], "values": {"mean_charges_e": {"Mg": 1.23, "Ga": -3.69}, "mean_basin_volumes_Å3": {"Mg": 9.5, "Ga": 51.5}}, "structure": {"cell": {"a": 6.109, "c": 4.955}, "sites": [["Mg", "6h", 0.8303, 0.6606, 0.25], ["Ga", "2c", "1/3", "2/3", 0.25]], "relaxed_in": "r²SCAN", "starting_structure": "a calculated one from the Alexandria database"}, "ground_state": {"method": "r²SCAN", "program": "our DFT code", "energy_above_hull_meV_per_atom": 36, "magnetic_order": "none"}, "run_times": {"this_property": ["Our DFT code, r²SCAN single point with Bader charges (8 atoms, 640 k-points): 29 s on 4 vCPUs (Intel Xeon)."]}}